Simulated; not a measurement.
{"formula": "YAuGe", "space_group": "P6_3mc", "property": "sound speeds, the Debye temperature, and rough estimates of the thermal conductivity", "method": {"name": "Christoffel's equation for sound, starting from the crystal as relaxed in revPBE+D3", "program": "dft", "run_in": "revPBE+D3", "by_quantity": ["Debye temperature, longitudinal speed of sound, transverse speed of sound: revPBE+D3, from the elastic constants"], "in_general": "The elastic constants, from strained cells in the ground state's own method, give the speeds and the Debye temperature. Cahill's model gives the conductivity of a glass, and Slack's formula a rough one for the crystal, with no scattering calculated and the anharmonicity guessed from Poisson's ratio. In our test on 51 measured crystals, with r²SCAN's elastic constants, Slack's was typically off by a factor of 2.6, either way. The ground state's own program gives the stresses. Our own scripts fit the elastic constants to them, and apply the published formulas."}, "values": {"longitudinal_sound_speed_of_a_polycrystal_in_km/s": 4.27, "shear_sound_speed_of_a_polycrystal_in_km/s": 2.39, "Debye_mean_of_the_sound_speeds_in_km/s": 2.66, "highest_sound_speed_in_any_direction_in_km/s": 4.46, "lowest_sound_speed_in_any_direction_in_km/s": 2.22, "acoustic_impedance_of_a_polycrystal_in_MRayl": 42.2, "Debye_temperature_from_the_elastic_constants_in_K": 291, "least_lattice_thermal_conductivity_at_300_K_by_Cahill's_model_in_W/(m_K)": 0.64, "lattice_thermal_conductivity_at_300_K_by_Slack's_formula_in_W/(m_K)": null}, "structure": {"cell": {"a": 4.42, "c": 7.124}, "sites": [["Y", "2a", 0, 0, 0], ["Au", "2b", "1/3", "2/3", 0.2131], ["Ge", "2b", "1/3", "2/3", 0.7928]], "relaxed_in": "revPBE+D3", "starting_structure": "a measured one from the Crystallography Open Database"}, "notes_on_the_results": {"notes": ["Sound, from the elastic constants by the DFT code's revPBE+D3: in a polycrystal 4.27 km/s lengthwise and 2.39 in shear, from a bulk modulus of 105 GPa, a shear modulus of 56.5 GPa and a density of 9.88 g/cm³. Its acoustic impedance is 42.2 MRayl.", "The three waves' speeds in km/s are 4.46, 2.61 and 2.22 along a; 3.74, 2.61 and 2.61 along c. Over all directions they range from 2.22 to 4.46.", "Debye temperature: 291 K, from a mean speed of 2.66 km/s, which is over the single crystal's directions and weights the slowest waves most.", "Cahill's model gives 0.64 W/(m K) at 300 K for the conductivity that its lattice would have as a glass, which is roughly the least that it could have.", "In revPBE+D3 it is a metal, whose electrons carry and scatter heat, so Slack's estimate is left out."]}, "run_times": {"this_calculation": ["revPBE+D3 relaxation in a fixed cell for the elastic constants, 4 runs (6 atoms, 2,250 k-points): from 9 s (3 steps) to 2.5 min (6 steps) on 16 vCPUs, summing to 3.8 min."]}}